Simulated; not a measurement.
{"formula": "Ba2WF8", "space_group": "C2/m", "property": "dielectric response", "method": {"name": "r²SCAN+U (U = 3 eV on W) finite displacements for the vibrations and the Born charges, by forces and Berry phases, and HSE06 perturbation theory for the electronic permittivity, at 0 K, in its magnetic order", "program": "dft", "known_error": "In our tests of this method on magnetic insulators in which HSE06 gave a value, most of them with a U, the electronic permittivity was typically 5% from the measured one (12 crystals, whose mean errors reached 10%), and the static one typically 7% (15, many measured at room temperature, whose mean errors reached 21%), but no tested crystal had a moment on a 4d or 5d metal."}, "notes": ["Perturbation theory here doesn't take r²SCAN with spin, so the electronic permittivity is HSE06's, on the same structure.", "The indices and the reflectance, at normal incidence, hold well below the gap and above the vibrations, and the polarisability is by Clausius and Mossotti's relation. A single permittivity is a mean over directions, and the single index and the reflectance follow from the mean electronic permittivity. The principal indices are listed lowest first, and the birefringence is their spread.", "Tensors have x along a and y in the plane of a and b, and a Born tensor is that of the atom at its site's listed position, with a row for each direction of the field. An element's sites are numbered in the structure's order.", "The listed frequencies are harmonic, at Γ and transverse, with each degenerate set given once, and a negative one is imaginary. Stability away from Γ wasn't calculated.", "The values leave out spin–orbit coupling.", "The remaining notes are on the crystal's structure and ground state.", "The gap in r²SCAN+U may be too narrow, but a U on Mo or W can also open a gap in a crystal that is really a metal.", "The magnetic orders were compared without spin–orbit coupling, which is strong on W, and can change which is lowest.", "r²SCAN+U can choose the wrong magnetic order, or give one to a crystal that really has none."], "caution": "Some of these results are doubtful; see the notes after them.", "structure": {"cell": {"a": 10.778, "b": 7.962, "c": 4.973, "beta": 108.92}, "sites": [["Ba", "4i", 0.3374, 0, 0.6421], ["W", "2a", 0, 0, 0], ["F", "4i", 0.1113, 0, 0.7627], ["F", "4i", 0.4109, 0, 0.1929], ["F", "8j", 0.1244, 0.1663, 0.2519]], "relaxed_in": "r²SCAN+U (U = 3 eV on W)", "starting_structure": "a calculated one from the Alexandria database"}, "values": {"static_permittivity": null, "electronic_permittivity": 2.18, "ionic_permittivity": null, "refractive_index": 1.48, "principal_refractive_indices": [1.448, 1.486, 1.498], "birefringence": 0.05, "reflectance_below_the_gap": 0.037, "electronic_polarisability_Å3_per_formula_unit": 13.6, "static_permittivity_tensor": null, "electronic_permittivity_tensor": [[2.24, 0, 0.01], [0, 2.1, 0], [0.01, 0, 2.22]], "born_charges_e": [{"site": "Ba", "mean": 2.67, "tensor": [[2.85, 0, 0.08], [0, 2.36, 0], [0.01, 0, 2.79]]}, {"site": "W", "mean": 4.17, "tensor": [[4.55, 0, -0.06], [0, 3.52, 0], [0.12, 0, 4.43]]}, {"site": "F1", "mean": -1.14, "tensor": [[-1.87, 0, 0.68], [0, -0.43, 0], [0.7, 0, -1.11]]}, {"site": "F2", "mean": -1.28, "tensor": [[-1.43, 0, 0.12], [0, -0.74, 0], [0.16, 0, -1.66]]}, {"site": "F3", "mean": -1.17, "tensor": [[-0.91, -0.34, -0.42], [-0.38, -1.47, -0.51], [-0.47, -0.46, -1.12]]}], "infrared_active_frequencies_cm-1": [65, 89, 116, 123, 140, 172, 212, 213, 224, 233, 248, 304, 447, 465, 550], "permittivity_that_each_adds": null, "other_optical_frequencies_cm-1": [-264, 74, 80, 80, 99, 138, 146, 165, 200, 226, 231, 251, 268, 517, 623], "highest_polar_longitudinal_frequency_cm-1": 619}, "ground_state": {"method": "r²SCAN+U", "program": "dft", "energy_above_hull_meV_per_atom": 28, "magnetic_order": "ferromagnetic", "kind_of_order_is_decided_in_this_method": false}, "notes_on_the_results": {"notes": ["The static permittivity is too unsure to count as a result. A vibration at Γ is imaginary, at 264i cm⁻¹, so in r²SCAN+U the crystal would distort, unless zero-point motion or heat holds it. The ions' response holds only at a minimum. Moving the atoms along the vibration at 264i cm⁻¹ would lower the space group to P-1. As calculated, the static permittivity would be 5.94 along b, and from 6.03 to 7.81 in the plane of a and c, with a mean of 6.59.", "The lowest optical vibration's kinetic energy is 90% F, and the highest one's 100% F.", "By site, the lowest vibration's kinetic energy is 87% F3.", "The structure's symmetry forbids piezoelectricity.", "For comparison, the crystal was relaxed again and calculated wholly in PBEsol, with a U of 6.2 eV on W. Its volume there is 1.4% smaller. Its gap on the k-mesh is then 3.11 eV. That gives a mean electronic permittivity of 2.33 and no firm static one, with the lowest vibration at 218i cm⁻¹. That relaxation, and any run in PBEsol with phonons or Berry phases, count in this record's times, but not in its values.", "The remaining notes are on the crystal's structure and ground state.", "The magnetic order is undecided, since the lowest states are too close to rank with confidence.", "The gap depends on the order: in r²SCAN+U and on the same k-points, another state, with opposed spins and no net moment, has a gap that is 0.11 eV wider."]}, "run_times": {"this_property": ["r²SCAN+U finite-difference Γ-point phonons with their ground state (11 atoms, 80 k-points, spin-polarised): 2.8 min on 16 vCPUs (AMD EPYC).", "r²SCAN+U single point with Berry-phase polarisation, 21 runs (11 atoms, 150 k-points, spin-polarised): 11 to 38 s each on 16 vCPUs (AMD EPYC), summing to 8.7 min.", "HSE06 single point (11 atoms, 30 k-points, spin-polarised): 1.8 min on 16 vCPUs (AMD EPYC).", "HSE06 DFPT permittivity and Born charges with their ground state (11 atoms, 30 k-points, further k-points of its own for the field's response, spin-polarised): 2.0 min on 32 vCPUs (AMD EPYC).", "PBEsol+U single point, 5 runs (11 atoms, spin-polarised): from 4 s (30 k-points, light settings) to 15 s (224 k-points) on 4 vCPUs, summing to 42 s.", "PBEsol+U search for the lowest filling of the orbitals, 2 runs (11 atoms, 12 k-points, spin-polarised, light settings): 6 to 22 s each on 4 vCPUs (Intel Xeon).", "PBEsol+U relaxation (11 atoms, 60 k-points, spin-polarised, 6 steps): 13 s on 4 vCPUs (AMD EPYC 9R45).", "PBEsol+U single point with band energies, 2 runs (11 atoms, 224 k-points, spin-polarised): 11 s (bands at 34 k-points) and 19 s (bands at 90 k-points) on 16 vCPUs (AMD EPYC).", "PBEsol+U DFPT Γ-point phonons, permittivity and Born charges with their ground state (11 atoms, 60 k-points, spin-polarised): 3.3 min on 16 vCPUs (AMD EPYC).", "Together these used 5.7 vCPU-hours."]}}